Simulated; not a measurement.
{"formula": "MgNi5P3", "space_group": "Cmcm", "property": "optical response and colour of a metal", "method": {"name": "r²SCAN", "program": "dft", "known_error": "In our tests on 21 metals, its reflectance near 633 nm missed the measured one by 4 percentage points in the median, but by 19 to 28 in copper, TiN and AuAl₂, and in an earlier test by 38 in VN."}, "notes": ["The spectrum is that of independent particles, without local fields or spin–orbit coupling. The free electrons' damping isn't calculated, but taken as 0.1 eV. The transitions between bands are smeared by 0.1 eV, and their lifetimes, which would smooth peaks and dips, are left out.", "A reflectance is a flat surface's at normal incidence, and the colour is that of its mirror reflection in daylight. They and ε are means over polarisations. The film is free-standing and has that mean ε, and the sunlight is AM1.5G. The sphere is far smaller than the wavelength, and a value for a range is a mean over photon energy.", "The lowest plasmon is taken as the first energy at which ε₁ rises through zero with an ε₂ under 2, or under 5 if that zero is sharp. The strongest peak of energy loss can lie far higher. Over 8 eV ε₁ often grazes zero, so the plasmon can be many eV wide, and another zero could have counted. Its energy hasn't been tested against measurement."], "values": {"unscreened_plasma_energy_of_free_electrons_eV": 2.57, "least_unscreened_plasma_energy_over_polarisations_eV": 2.2, "polarisation_of_plasmon_and_onset": "along a", "lowest_plasmon_eV": 19.95, "interband_onset_eV": null, "reflectance_percent": {"450 nm": 48, "550 nm": 55, "633 nm": 56, "650 nm": 56}, "permittivity_at_633_nm": {"ε1": -2.6, "ε2": 19}, "interband_ε2": {"0.5 eV": 71, "0.75 eV": 42, "1 eV": 33, "1.25 eV": 29, "1.5 eV": 25, "2 eV": 18, "3 eV": 9.5, "5 eV": 6.9}, "plasmonic_quality_−ε1/ε2_at_633_nm": 0.14, "colour_CIELAB": {"L*": 79, "a*": -1, "b*": 7, "C*": 7}, "sunlight_absorbed_by_an_opaque_piece_percent": 43, "daylight_through_a_10_nm_film_percent": 28, "width_of_hyperbolic_range_eV": 0.0, "absorption_of_a_small_sphere_in_water_um2_per_um3": {"400 to 700 nm": 20, "700 to 1350 nm": 5.2}, "mean_interband_ε2_from_800_to_2500_nm": 37}, "structure": {"cell": {"a": 3.427, "b": 11.628, "c": 11.453}, "sites": [["Mg", "4c", 0, 0.1294, 0.25], ["Ni", "4a", 0, 0, 0], ["Ni", "8f", 0, 0.2007, 0.5745], ["Ni", "8f", 0, 0.4562, 0.1461], ["P", "4c", 0, 0.8783, 0.25], ["P", "8f", 0, 0.3801, 0.5422]], "relaxed_in": "r²SCAN", "starting_structure": "a guess, made by putting other elements into another crystal's structure, and relaxing or resizing it with learned potentials"}, "ground_state": {"method": "r²SCAN", "program": "dft", "energy_above_hull_meV_per_atom": 61, "magnetic_order": "none"}, "notes_on_the_results": {"notes": ["The free electrons' plasma energy is 2.57 eV (2.8 along a, 2.7 along b and 2.2 along c). The plasmon is given for light polarised along a, where the crystal conducts best. That polarisation's ε₁ first rises through zero at 1.03 eV, but with an ε₂ of 20 that is too damped to count as a plasmon. The lowest zero that is sharp, or has little loss, is the plasmon at 19.95 eV.", "For light polarised along a, the ε₂ of the transitions between bands is already over 1 at 0.3 eV, the lowest energy that is looked at, so no onset is given. A clear window, in which it stays under 1 just above the plasmon, is looked for only where the plasmon lies under 5 eV.", "At 633 nm, by axis, ε is −1.8 + 17i along a, −8.3 + 21i along b and 2.4 + 19i along c. Depending on the polarisation, it reflects 53% along a, 63% along b and 51% along c, a contrast of 12 points.", "The absorption of a small sphere of it in water has no strong, clear peak between 0.5 and 5 eV, but rises to 49 μm² per μm³ by 5 eV. The sphere's plasmon needs ε₁ near −3.5 and a small ε₂.", "From 0.50 eV to 1.67 eV, ε₁ is negative for one polarisation and positive for another, and that is the widest of several such stretches. But to count as hyperbolic it has to be larger in size than ε₂ in both, and no such range is 0.05 eV wide. Within that stretch it comes nearest at 1.44 eV, where ε is 6.7 + 23i along a, −10 + 24i along b and 2.0 + 29i along c."]}, "run_times": {"this_property": ["r²SCAN single point with independent-particle optics (18 atoms, 324 k-points, 239 bands, k·p interpolation between the k-points): 74 s on 16 vCPUs (AMD EPYC)."]}}